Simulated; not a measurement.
{"formula": "Mg4PdAg2Au", "space_group": "R-3m", "property": "relaxed structure and formation energy", "method": {"name": "r²SCAN", "program": "dft", "known_error": "On alloys and other crystals with few anions or none in our tests, it missed measured formation enthalpies by 0.05 eV per atom and volumes by 1.5% on average. Its competing phases and elements may have used any of our builds. Put on one zero, their energies agreed within 0.13 meV per atom in nine of ten, but about one magnetic run in fifty ended in another state."}, "notes": ["A learned potential took the relaxation's first steps, and DFT finished it. No distortion of lower symmetry was looked for, except any that an order of spins or orbitals brings, so the crystal may be unstable against one.", "The values with spin–orbit coupling rest on a further run, with no atom moved. All the others leave it out.", "The hull is built from a list of measured and predicted phases of these elements, in the same method. Most of those were relaxed by a learned potential and then loosely by DFT, which in a few left the potential's cell as it was.", "In our tests the cohesive energies of 22 transition metals missed by 0.4 eV per atom on average, and a compound carries its elements' errors in proportion.", "The states at the Fermi level are averaged over about 0.1 eV.", "A label such as Mg1 counts that element's sites, in the structure's order.", "The formation energy is relative to hcp Mg, fcc Pd (ferromagnetic in r²SCAN, unlike the real metal; the moments lower that metal by about 10 meV per Pd atom), fcc Ag and fcc Au.", "Our list of phases has no other structure of this formula, so none was compared."], "values": {"formation_energy_eV_per_atom": -0.449, "energy_above_hull_meV_per_atom": 0, "cohesive_energy_eV_per_atom": 2.96, "band_gap_eV": 0.0, "states_at_fermi_level_per_eV_per_atom": 0.26, "unenhanced_sommerfeld_coefficient_mJ_per_K2_per_mol_of_atoms": 0.6, "density_g_per_cm3": 7.41, "volume_Å3_per_atom": 17.26, "magnetic_order": "none", "formation_energy_with_spin_orbit_eV_per_atom": -0.452, "band_gap_with_spin_orbit_eV": 0.0, "states_at_fermi_level_with_spin_orbit_per_eV_per_atom": 0.25, "dimensions_of_bonding": 3, "is_polar": false, "nearest_neighbours_Å": {"Mg–Ag": 2.76, "Mg–Pd": 2.81, "Mg–Au": 2.82}, "neighbours": {"Mg1": "1 Pd at 2.81 Å, 3 Au at 2.82 Å, 4 Ag (3 at 2.83 and 1 at 2.89 Å) and 6 Mg (3 at 3.25 and 3 at 3.28 Å)", "Mg2": "4 Ag (1 at 2.76 and 3 at 2.81 Å), 3 Pd at 2.81 Å, 1 Au at 2.84 Å and 6 Mg (3 at 3.24 and 3 at 3.25 Å)", "Pd": "8 Mg at 2.81 Å and 6 Ag at 3.23 Å", "Ag": "8 Mg at 2.76 to 2.89 Å, 3 Pd at 3.23 Å and 3 Au at 3.29 Å", "Au": "8 Mg (6 at 2.82 and 2 at 2.84 Å) and 6 Ag at 3.29 Å"}, "lowest_mixture_of_other_formulas": [{"formula": "Mg2AgAu", "space_group": "Fm-3m", "share_of_atoms": 0.5, "formation_energy_eV_per_atom": -0.433, "structure_is_from": "the Materials Project"}, {"formula": "Mg3PdAg2", "space_group": "P4/mmm", "share_of_atoms": 0.321, "formation_energy_eV_per_atom": -0.381, "structure_is_from": "Alexandria"}, {"formula": "Mg5Pd4Ag", "space_group": "P4/mmm", "share_of_atoms": 0.179, "formation_energy_eV_per_atom": -0.617, "structure_is_from": "Alexandria"}], "energy_above_that_mixture_meV_per_atom": 0}, "structure": {"cell": {"a": 4.6, "c": 22.6}, "sites": [["Mg", "6c", 0, 0, 0.1242], ["Mg", "6c", 0, 0, 0.3743], ["Pd", "3a", 0, 0, 0], ["Ag", "6c", 0, 0, 0.2522], ["Au", "3b", 0, 0, 0.5]], "relaxed_in": "r²SCAN", "before_relaxation": {"source": "a calculated one from the Alexandria database", "space_group": "R-3m", "cell": {"a": 4.653, "c": 22.66}, "sites": [["Mg", "6c", 0, 0, 0.1235], ["Mg", "6c", 0, 0, 0.374], ["Pd", "3a", 0, 0, 0], ["Ag", "6c", 0, 0, 0.2521], ["Au", "3b", 0, 0, 0.5]]}}, "notes_on_the_results": {"notes": ["No lower state came from starting with parallel spins."]}, "run_times": {"relaxation_and_ground_state": ["The learned potential PET-MAD, first guess at the structure, which DFT may not use (8 atoms): 11 s on 4 vCPUs (Intel Xeon).", "r²SCAN single point, 5 runs (8 atoms): from 6 s (256 k-points, light settings) to 16 s (256 k-points, spin-polarised, light settings) on 4 vCPUs (AMD EPYC), summing to 49 s.", "r²SCAN relaxation (8 atoms, 256 k-points, 4 steps): 16 s on 4 vCPUs (AMD EPYC).", "r²SCAN single point with band energies (8 atoms, 392 k-points, bands at 154 k-points): 23 s on 4 vCPUs (AMD EPYC).", "r²SCAN single point with density of states (8 atoms, 196 k-points, 1,568-point k-mesh for the density of states): 18 s on 4 vCPUs (AMD EPYC).", "r²SCAN+SOC single point with density of states (8 atoms, 196 k-points, 1,568-point k-mesh for the density of states): 18 s on 16 vCPUs (AMD EPYC).", "Together these used 13 vCPU-minutes."]}}